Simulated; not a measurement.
{"formula": "Sc3TiRu4", "space_group": "R-3m", "property": "Bader charges", "method": {"name": "r²SCAN, with Bader's analysis of the density", "program": "our DFT code", "known_error": "In our tests on over 100 crystals, our DFT code's and VASP's mean charges of an element differed by 0.01 e in the median, and by about 0.3 e at most, in perchlorates, where our DFT code's match a calculation with all the electrons."}, "notes": ["Sites are numbered by element in the order of the structure's list, and are given only where an element's atoms differ by 0.05 e or more.", "A Bader charge is not an oxidation state: in a salt it's usually smaller, and in an alloy it also counts how the atoms share the space.", "Our own script averages the atoms' charges, and gives any maximum of the density on a bond between two like atoms of a non-metal or metalloid to those atoms.", "Electrons between the atoms, as in an electride, count as an atom's unless the density has a maximum there."], "structure": {"cell": {"a": 4.465, "c": 21.895}, "sites": [["Sc", "3a", 0, 0, 0], ["Sc", "6c", 0, 0, 0.2495], ["Ti", "3b", 0, 0, 0.5], ["Ru", "6c", 0, 0, 0.1279], ["Ru", "6c", 0, 0, 0.3785]], "relaxed_in": "r²SCAN", "starting_structure": "a calculated one from the Alexandria database"}, "values": {"mean_charges_e": {"Sc": 1.48, "Ti": 1.4, "Ru": -1.46}, "charges_of_unlike_sites_e": {"Ru1": -1.39, "Ru2": -1.53}, "mean_basin_volumes_Å3": {"Sc": 9.8, "Ti": 9.8, "Ru": 21.7}}, "ground_state": {"method": "r²SCAN", "program": "our DFT code", "energy_above_hull_meV_per_atom": 9, "magnetic_order": "none"}, "run_times": {"this_property": ["Our DFT code, r²SCAN single point with Bader charges (8 atoms, 864 k-points): 32 s on 4 vCPUs (Intel Xeon)."]}}